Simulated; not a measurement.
{"formula": "Sc3Au2Al", "space_group": "P4/mmm", "property": "orbital make-up of the electronic states", "method": {"name": "r²SCAN, with Löwdin's projections of the states", "program": "our DFT code", "known_error": "In our tests on 61 crystals, our DFT code and VASP agreed within 0.05 eV on a centre and 1 point on a share nine times in ten, but another choice of orbitals often changes a share by 10 to 60% of itself, and typically moves a centre by 0.1 eV, or by 0.3 for an early metal's d and 0.7 for a metal's p."}, "notes": ["Our DFT code projects the states on free atoms' orbitals, made orthogonal by Löwdin's method, and our own script averages over energy, so counts and shares are approximate.", "A shell's centre is the mean energy of the middle 80% of its filled states, over all its element's atoms, and its marks are the means around their 10% and 90% points. Its count includes its share of the bonds, so a formally empty shell has one too.", "Energies are from the Fermi level, and states are counted down to −12 eV, or −17 for Sc 3d and Al 3p. A shell may have gaps between its marks, so its centre is a mean and needn't be a level. Weight in a distant band can pull a mark far out, and the centre too.", "Densities of states are of both spins, and are converged to about 5%, except beside narrow peaks and in dips. Those at the Fermi level are averaged over about 0.1 eV, so beside a steep edge they take in its tail.", "The rest of the states lies in shells that aren't named, such as most elements' outer s, or in no orbital, as between the atoms. Most metals' empty p shells aren't projected on, so their neighbours' counts and shares take in part of that weight.", "The d shell of Sc is wide enough to take in part of the neighbours' states, so its weight in the filled states and at the Fermi level can be too high.", "These states are calculated without spin–orbit coupling, which would split Au 5d."], "values": {"filled_shells": {"Sc 3d": {"electrons_per_atom": 1.9, "centre_eV": -2.23, "lower_mark_eV": -5.7, "upper_mark_eV": -0.3}, "Au 5d": {"electrons_per_atom": 9.6, "centre_eV": -5.23, "lower_mark_eV": -6.0, "upper_mark_eV": -4.1}, "Al 3p": {"electrons_per_atom": 2.6, "centre_eV": -2.55, "lower_mark_eV": -5.9, "upper_mark_eV": -0.7}}, "states_at_the_fermi_level_per_eV_per_atom": 0.51, "mean_states_per_eV_per_atom_in_ranges_from_the_fermi_level": {"−1.5 to 0 eV": 0.56, "−0.3 to 0 eV": 0.54, "0 to 0.3 eV": 0.53, "0 to 1.5 eV": 1.12}, "shares_at_the_fermi_level_percent": {"Sc 3d": 68, "Au 5d": 6, "Al 3p": 5, "the rest": 21}, "states_at_the_fermi_level_per_eV_per_atom_of_its_element": {"Sc 3d": 0.69, "Au 5d": 0.085, "Al 3p": 0.17}}, "structure": {"cell": {"a": 3.382, "c": 10.178}, "sites": [["Sc", "1a", 0, 0, 0], ["Sc", "2g", 0, 0, 0.3314], ["Au", "2h", 0.5, 0.5, 0.1766], ["Al", "1d", 0.5, 0.5, 0.5]], "relaxed_in": "r²SCAN", "starting_structure": "a calculated one from the Alexandria database"}, "ground_state": {"method": "r²SCAN", "program": "our DFT code", "energy_above_hull_meV_per_atom": 39, "magnetic_order": "none"}, "notes_on_the_results": {"notes": ["Within 1.5 eV of the Fermi level the density of states, per eV and atom and averaged over about 0.1 eV, is highest (1.68) at +1.20 eV. Within 1.5 eV of the Fermi level it is lowest (0.41) at the lower end of that range."]}, "run_times": {"this_property": ["Our DFT code, r²SCAN single point with density of states (6 atoms, 484 k-points, 2,527-point k-mesh for the density of states): 24 s on 4 vCPUs (AMD EPYC)."]}}